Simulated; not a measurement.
{"formula": "Pb3GaCl7", "space_group": "C2/m", "property": "effective masses", "method": {"name": "r²SCAN+rVV10 without spin–orbit coupling or phonons, as the bare bands' conductivity masses, averaged over each edge's carriers at 300 K", "program": "The DFT code and BoltzTraP2 26.3.1", "known_error": "Without spin–orbit coupling, masses in compounds of Tl, Pb, Bi, Po or At can be far off, and in our tests on two lead chalcogenides were about four times the measured ones or more."}, "notes": ["A carrier's mass is the harmonic mean over directions.", "The distance to the next band is the least at one k-point, among the states within 0.1 eV of the edge.", "Spin–orbit coupling on its heavy atoms can change the masses markedly.", "Coordinates of k are in the reciprocal axes of the conventional cell.", "The remaining notes are on the crystal's structure and ground state.", "Without spin–orbit coupling, the gap in r²SCAN+rVV10 of a halide of Tl or Pb is typically about 10% too narrow.", "With spin–orbit coupling a gap in r²SCAN+rVV10 is usually too narrow, so it needn't be nearer the real one than the gap without."], "structure": {"cell": {"a": 9.003, "b": 10.738, "c": 6.929, "beta": 110.13}, "sites": [["Ga", "2a", 0, 0, 0], ["Pb", "2b", 0, 0.5, 0], ["Pb", "4h", 0, 0.2668, 0.5], ["Cl", "2c", 0, 0, 0.5], ["Cl", "4i", 0.3341, 0, 0.2843], ["Cl", "8j", 0.1735, 0.2875, 0.2164]], "relaxed_in": "r²SCAN+rVV10", "starting_structure": "a guess, made by putting other elements into a known structure and scaling its cell"}, "values": {"electron_mass_mₑ": 1.2, "electron_masses_by_direction_mₑ": {"at 2° from the normal to the ab plane": 0.75, "along b": 1.5, "at 2° from a": 2.0}, "electron_density_of_states_mass_mₑ": 1.4, "effective_density_of_conduction_states_at_300_K_per_cm3": 4.2e+19, "conduction_bottom_at": "zone-boundary point k = (0, 0, 0.5)", "distance_to_the_next_conduction_band_eV": 0.27, "hole_mass_mₑ": 1.6, "hole_masses_by_direction_mₑ": {"along b": 0.97, "along [101]": 1.6, "at 15° from [10−1]": 4.4}, "hole_density_of_states_mass_mₑ": 3.0, "effective_density_of_valence_states_at_300_K_per_cm3": 1.3e+20, "valence_top_at": "near k = (0.04, 0.78, −0.03)", "distance_to_the_next_valence_band_eV": 0.21}, "ground_state": {"method": "r²SCAN+rVV10", "program": "dft", "energy_above_hull_meV_per_atom": 121, "magnetic_order": "none"}, "run_times": {"this_property": ["r²SCAN+rVV10 single point with band energies, 5 runs (11 atoms, 36 k-points): from 7 s (bands at 52 k-points) to 32 s (bands at 320 k-points) on 16 vCPUs, summing to 85 s.", "r²SCAN+rVV10 single point with band energies (11 atoms, 36 k-points, bands at 1 k-point): 11 s on 4 vCPUs (Intel Xeon).", "BoltzTraP2, band interpolation and Boltzmann transport (11 atoms, 5 bands, 556 irreducible k-points): 9 s on 4 vCPUs (AMD EPYC).", "Together these used 24 vCPU-minutes."]}}